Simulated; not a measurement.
{"formula": "Zr5GeSb3", "space_group": "P6_3/mcm", "property": "vacancy", "of": {"defect": "Ge vacancy", "charge": 0}, "method": {"name": "r²SCAN supercell, relaxed in a fixed cell", "program": "dft", "known_error": "In 25 pure metals the vacancy's energy was 0.3 eV from the measured one on average and up to 1.1 eV off; no alloy or metallic compound was checked, and of magnetic compounds only two oxides, whose O vacancies were 0.3 and 0.9 eV too high."}, "notes": ["It is in a supercell of 54 atoms that repeats every 10.5 Å.", "In the compound the chemical potential of Ge is at most its element's, and wherever it is lower, the vacancy costs less by as much.", "The values leave out spin–orbit coupling."], "structure": {"cell": {"a": 8.666, "c": 5.867}, "sites": [["Zr", "4d", "1/3", "2/3", 0], ["Zr", "6g", 0.2643, 0, 0.25], ["Ge", "2b", 0, 0, 0], ["Sb", "6g", 0.6057, 0, 0.25]], "relaxed_in": "r²SCAN", "starting_structure": "a calculated one from the Materials Project"}, "values": {"formation_energy_with_its_atom_put_in_its_element_eV": 1.17, "the_same_with_no_atom_moved_eV": 1.46, "element_as": "Ge (space group Fd-3m)", "change_of_net_moment_muB": 0.0}, "ground_state": {"method": "r²SCAN", "program": "dft", "energy_above_hull_meV_per_atom": 0, "magnetic_order": "none"}, "notes_on_the_results": {"notes": ["Relaxing moves the nearest atoms: 6 Zr by 0.06 Å inwards; 2 Ge by 0.02 Å inwards.", "A learned potential (PET-OMat) gave DFT its first guess, and found no other low minimum by pushing the atoms around this vacancy."]}, "run_times": {"this_property": ["The learned potential PET-OMat, relaxations of a supercell with a vacancy (53 atoms, 1 defect position): 41 s on 16 vCPUs (AMD EPYC).", "r²SCAN relaxation in a fixed cell, 2 runs (3×3×3 k-mesh, 4 steps): 25 s (54 atoms) and 34 s (53 atoms) on 16 vCPUs (Intel Xeon).", "r²SCAN single point, 5 runs: from 21 s to 67 s (both of those: 53 atoms, 3×3×3 k-mesh, spin-polarised) on 16 vCPUs, summing to 3.0 min.", "r²SCAN single point (18 atoms, 81 k-points): 42 s on 4 vCPUs (Intel Xeon).", "Together these used 78 vCPU-minutes.", "Its runs, timed or not, include those on the perfect crystal, but not any shared ones behind its element's energy."]}}